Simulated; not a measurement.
{"formula": "CaSiO3", "space_group": "P-1", "property": "point defect", "of": {"defect": "Cl on O's site", "site": ["O", "2i", 0.4124, 0.3836, 0.4058]}, "method": {"name": "HSE06 supercell at one k-point, with the atoms relaxed from where r²SCAN left them after a search in PBEsol, and corrected for its size, with r²SCAN's changes of energy in a larger supercell of 180 atoms", "program": "VASP 6.6.1, with our DFT code for the band gap and the permittivities, and pydefect 0.10.1 for the correction", "known_error": "Twenty donors' levels were 0.13 eV from measured ones on average, but the eight deeper than 0.1 eV were 0.3 off and the worst 1.2; those tests had no larger supercell and no relaxation in the hybrid."}, "notes": ["The remaining notes are on the crystal's structure and ground state.", "A real form can lie above another if it is made at high pressure or temperature. DFT can also misrank two forms, as r²SCAN puts rutile above anatase, and hcp Co above bcc.", "The gap in r²SCAN is typically 20 to 30% too narrow, by our tests."], "caution": "Some of these results are doubtful; see the notes after them.", "values": {"host_band_gap_eV": 6.6, "stable_charges": [1, -1], "transition_levels": [{"charges": "+1/-1", "above_valence_band_eV": 4.75, "below_conduction_band_eV": 1.85}]}, "structure": {"cell": {"a": 6.654, "b": 6.696, "c": 9.274, "alpha": 69.76, "beta": 83.46, "gamma": 75.98}, "sites": [["Ca", "2i", 0.074, 0.4217, 0.3353], ["Ca", "2i", 0.2378, 0.2553, 0.0006], ["Ca", "2i", 0.4098, 0.768, 0.3525], ["Si", "2i", 0.0432, 0.0218, 0.6986], ["Si", "2i", 0.2704, 0.7737, 0.9844], ["Si", "2i", 0.3929, 0.6609, 0.7063], ["O", "2i", 0.0428, 0.7306, 0.4037], ["O", "2i", 0.1282, 0.6002, 0.0602], ["O", "2i", 0.1367, 0.0044, 0.8627], ["O", "2i", 0.1394, 0.1107, 0.2641], ["O", "2i", 0.2454, 0.9011, 0.6133], ["O", "2i", 0.2677, 0.471, 0.7432], ["O", "2i", 0.3858, 0.8434, 0.0947], ["O", "2i", 0.4124, 0.3836, 0.4058], ["O", "2i", 0.4537, 0.6899, 0.8648]], "relaxed_in": "r²SCAN", "starting_structure": "a measured one from the Crystallography Open Database"}, "ground_state": {"method": "r²SCAN", "program": "our DFT code", "energy_above_hull_meV_per_atom": 14, "magnetic_order": "none"}, "notes_on_the_results": {"notes": ["Charges from +1 to −1 were calculated, in a supercell of 90 atoms whose images lie 10.5 Å apart. There, at one mean-value k-point, away from Γ, VASP relaxed 30 defect structures with PBEsol, and then, with r²SCAN, the best at each charge that the defect held. A relaxation stops, often at its first step in the second functional, once it is predicted to gain under 4 meV more in the first or 8 meV in the second, and that gain is counted. One that runs out of steps may have up to 50 meV left. The size correction (after Kumagai and Oba) uses a static permittivity of 7.9 to 9.8 by axis. Each of three sites of O had its own search through the charges. The numbers here are for the site O8, on which the defect costs least in r²SCAN, to within 0.05 eV, at a charge of −1. Of the nine sites that O has, only three were calculated.", "VASP then relaxed the perfect cell and three of the defect's structures in HSE06, on the same lattice. The perfect cell's atoms moved by up to 0.02 Å, which gained 0.03 eV, and the defect's structures were given the same moves beforehand. The valence-band top is the perfect cell's highest level, moved by r²SCAN's step from its k-point to the true top. The gap of 6.60 eV is HSE06's by our DFT code on r²SCAN's structure, plus the 0.01 eV by which relaxing widened it at the cell's k-point.", "With r²SCAN, VASP also relaxed the states that are stable or nearly so in a larger supercell, of 180 atoms whose images lie 13.3 Å apart, and corrected them likewise. That changed their energies by −0.03 eV at +1, +0.03 eV at 0 and −0.01 eV at −1. HSE06 wasn't run in that cell, and its energies at those charges are given the same changes.", "As the Fermi level rises through the gap, the defect's charge goes from +1 to −1. (+1/−1) lies 4.75 eV above the valence-band top and 1.85 eV below the conduction-band bottom. It takes more than one electron at once (negative U), and there the charge 0 lies 0.48 eV higher.", "Counting from the valence-band top, the study from r²SCAN's energies, in HSE06's gap of 6.59 eV on r²SCAN's structure, has (+1/−1) at 4.70 eV.", "At a charge of +1, it has 1 Si at 2.07 Å and 2 Ca at 2.61 to 2.65 Å, where O had 1 Si at 1.60 Å and 3 Ca at 2.35 to 2.44 Å (of which 1 Ca is now 3.07 Å away), and lies 0.4 Å off the site. At a charge of −1, it has 3 Ca at 2.64 to 2.89 Å, 4 O at 2.65 to 3.01 Å and 2 Si at 2.79 to 3.04 Å, where O had 1 Si at 1.60 Å, 3 Ca at 2.35 to 2.44 Å and 1 O at 2.62 Å (of which 1 Ca is now 4.75 Å away), and lies 2.0 Å off the site, and 2 O atoms have moved 0.7 to 0.8 Å off their sites.", "The defect's own relaxation in HSE06 gained 0.02 eV at +1, 0.02 eV at 0 and 0.02 eV at −1.", "The following capture's numbers are only for information, and aren't settled, since one of its two states isn't counted as stable. At a charge of −1 the defect can capture a hole from the valence-band top, which frees 4.27 eV. The atoms then move, by 4.2 amu^½ Å in mass-weighted distance, and give 1.70 eV to phonons, so the emission peaks at 2.57 eV. Of that relaxation, 0.46 eV is the correction for the cell's size, mostly for the ions' polarisation beyond it. The motion and its forces are only those within the cell. By the forces that set off that motion, the phonons' mean energy is 64 meV, and so the Huang–Rhys factor is 26. That makes the band 0.78 eV wide at half its height in the cold, and 0.85 eV at 300 K. The two states' parabolas cross 0.97 eV up, which is the classical barrier to capture without light. Any error in HSE06's gap passes into these energies. This capture is at the level (0/−1), 4.27 eV above the valence-band top and 2.33 eV below the conduction-band bottom. That isn't among the levels above, since the state at a charge of 0 misses being stable by 0.48 eV where it comes nearest. In that state, with one unpaired electron and 82% of the atoms' spin on one Si, one Cl and one O, it has 1 Si at 2.44 Å, 3 Ca at 2.68 to 3.01 Å and 3 O at 2.69 to 2.97 Å, where O had 1 Si at 1.60 Å, 3 Ca at 2.35 to 2.44 Å and 1 O at 2.62 Å (of which 1 Ca is now 4.44 Å away), and lies 1.6 Å off the site.", "The levels on the other sites are only for information, and are from r²SCAN's energies in the first supercell, counted from HSE06's valence-band top. On O2 it costs 0.45 eV less in mid-gap, and has (+1/−1) at 5.22 eV. On O9 it costs 1.02 eV more in mid-gap, and has (+1/−1) at 4.40 eV.", "At a charge of −1 it has moved so far that it is really an interstitial beside a vacancy. Only the nearest neighbours are listed, so longer bonds may be left out. An element's sites are numbered in the order in which the structure lists them.", "HSE06 often makes so wide a gap too narrow, by a few tenths of an eV or, in the widest, by over 2 eV, so levels may lie further from one edge or both than is given, and one just inside the true gap may be missed.", "The remaining notes are on the crystal's structure and ground state.", "The crystal lies 14 meV per atom above another structure of this formula, a measured one (COD 9005777) in space group P-1 too but with its atoms arranged differently."]}, "run_times": {"this_property": ["Our DFT code, r²SCAN single point (30 atoms, 32 k-points): 10 s on 16 vCPUs (AMD EPYC).", "Our DFT code, HSE06 single point with band energies (30 atoms, 18 k-points, bands at 6 k-points): 2.8 min on 16 vCPUs (AMD EPYC).", "Our DFT code, r²SCAN single point with band energies (30 atoms, 60 k-points, bands at 4 k-points): 13 s on 16 vCPUs (AMD EPYC).", "Our DFT code, r²SCAN DFPT Γ-point phonons, permittivity and Born charges with their ground state (30 atoms, 32 k-points, further k-points of its own for the field's response): 1.9 min on 16 vCPUs (AMD EPYC).", "pydefect, finite-size charge corrections, 31 runs: 1 to 4 s each on 4 vCPUs, summing to 80 s.", "Its runs, timed or not, include those on the perfect crystal, and the semilocal search for the defect's structures."]}}